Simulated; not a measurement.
{"formula": "FeCuSb", "space_group": "P4/nmm", "property": "vacancy", "of": {"defect": "Sb vacancy", "ends_as": "Cu on Sb's site beside a vacancy of Cu", "charge": 0}, "method": {"name": "r²SCAN supercell, relaxed in a fixed cell", "program": "dft", "known_error": "In 25 pure metals the vacancy's energy was 0.3 eV from the measured one on average and up to 1.1 eV off; no alloy or metallic compound was checked, and of magnetic compounds only two oxides, whose O vacancies were 0.3 and 0.9 eV too high."}, "notes": ["It is in a ferromagnetic supercell of 48 atoms that repeats every 10.0 Å.", "The values leave out spin–orbit coupling.", "The remaining notes are on the crystal's structure and ground state.", "r²SCAN puts the magnetic metals Cr, Fe and Co too low in energy beside many of their compounds, so one that has been made can seem unstable, most of all where that element is among its competing phases.", "In square sheets of Fe in tetrahedra, r²SCAN gives moments that are too large, and often a gap. Real crystals with such sheets are mostly metals, with smaller moments or, as in FeSe and LiFeAs, no magnetic order.", "r²SCAN can give a metal moments that are too large, or that the real one lacks, and can choose the wrong order."], "caution": "Some of these results are doubtful; see the notes after them.", "values": {"formation_energy_with_its_atom_put_in_its_element_eV": 1.39, "the_same_with_no_atom_moved_eV": 2.27, "element_as": "rhombohedral Sb (space group R-3m)", "change_of_net_moment_muB": 0.5}, "structure": {"origin_choice": 2, "cell": {"a": 3.874, "c": 6.372}, "sites": [["Fe", "2a", 0.75, 0.25, 0], ["Cu", "2c", 0.25, 0.25, 0.2771], ["Sb", "2c", 0.25, 0.25, 0.6965]], "relaxed_in": "r²SCAN", "starting_structure": "a calculated one from the Materials Cloud three-dimensional crystals database, as copied in the data set Massive Atomic Diversity"}, "ground_state": {"method": "r²SCAN", "program": "dft", "energy_above_hull_meV_per_atom": 45, "magnetic_order": "ferromagnetic"}, "notes_on_the_results": {"notes": ["Relaxing moves the nearest atoms: 5 Cu by 0.14 to 2.42 Å inwards; 4 Fe by 0.01 Å inwards. That counts only the distance from the site, and the whole move is up to 2.93 Å. One Cu atom moves into the empty site and leaves its own, so the defect is an antisite beside a vacancy of Cu. The distances that shorten by 0.4 Å or more, to under 3.6 Å, are 4 Cu–Fe from 5.00 to 2.55 Å, 4 Cu–Cu from 3.95 to 2.60 Å and 1 Cu–Cu from 6.37 to 3.48 Å.", "A learned potential (PET-OMat) gave DFT its first guess. It also pushed the atoms around this vacancy to look for other minima, and the lowest that it reached in that way led DFT to the form that counts. Such a search can miss a still lower one. Also relaxed: the same site from its first guess, 0.68 eV higher (its largest move is Cu's 0.22 Å). That comparison is only on the relaxation's coarser k-points.", "The crystal lies above a mixture that has elemental Sb, so Sb's chemical potential in it may be above the element's, which would raise the energy by as much."]}, "run_times": {"this_property": ["The learned potential PET-OMat, relaxations of a supercell with a vacancy (47 atoms, 1 defect position): 32 s on 16 vCPUs (AMD EPYC).", "r²SCAN relaxation in a fixed cell, 3 runs (3×3×3 k-mesh, spin-polarised, 4 steps): from 60 s to 1.9 min (both of those: 47 atoms) on 16 vCPUs (Intel Xeon), summing to 4.8 min.", "r²SCAN single point, 2 runs (6 atoms, spin-polarised): 6 s (216 k-points) and 19 s (1,536 k-points) on 4 vCPUs (AMD EPYC).", "r²SCAN single point, 2 runs (47 atoms, spin-polarised): 67 s (3×3×3 k-mesh) and 3.8 min (192 k-points) on 16 vCPUs (Intel Xeon).", "Together these used 2.8 vCPU-hours.", "Its runs, timed or not, include those on the perfect crystal, but not any shared ones behind its element's energy."]}}